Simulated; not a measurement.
{"formula": "BaAg2SnSe4", "space_group": "I222", "property": "piezoelectric response", "method": {"name": "r²SCAN+rVV10, from the Berry phases and stresses of strained cells, the Born charges and the vibrations at Γ, at 0 K, with the response to a field in r²SCAN", "program": "dft", "known_error": "In our tests of r²SCAN on three crystals like wurtzite, d₃₃ was 2 to 20% from the measured one, and a soft crystal's coefficients, or those whose electrons' and atoms' parts largely cancel, can be much further off."}, "notes": ["The coefficients are the independent ones of one domain, in Voigt's notation, with x along a and y in the plane of a and b. e is for a held strain, and d for a free crystal.", "The values leave out spin–orbit coupling.", "The remaining notes are on the crystal's structure and ground state.", "r²SCAN+rVV10 puts Cu's and Ag's filled d levels too high, so such a compound's gap is typically 0.6 to 1.1 eV too narrow, and can close."], "structure": {"cell": {"a": 7.14, "b": 7.463, "c": 8.339}, "sites": [["Ag", "4i", 0, 0, 0.3208], ["Ba", "2b", 0.5, 0, 0], ["Sn", "2d", 0, 0.5, 0], ["Se", "8k", 0.205, 0.3019, 0.1738]], "relaxed_in": "r²SCAN+rVV10", "starting_structure": "a measured one from the Crystallography Open Database"}, "values": {"largest_longitudinal_e_C_per_m2": 0.12, "largest_longitudinal_d_pC_per_N": 3.6, "largest_shear_d_pC_per_N": 8.4, "size_of_hydrostatic_d_pC_per_N": 0.0, "largest_longitudinal_g_mV_m_per_N": 32.1, "largest_thickness_coupling_k2_percent": 0.2, "largest_shear_thickness_coupling_k2_percent": 0.9, "largest_clamped_film_e31f_C_per_m2": 0.17, "largest_harvesting_figure_GPa": 0.3, "e_C_per_m2": {"e14": -0.04, "e25": -0.13, "e36": -0.13}, "d_pC_per_N": {"d14": -3.3, "d25": -8.4, "d36": -6.8}, "elastic_constants_GPa": {"C11": 87.0, "C12": 38.8, "C13": 27.6, "C22": 46.8, "C23": 23.0, "C33": 46.3, "C44": 13.4, "C55": 15.1, "C66": 19.5}}, "ground_state": {"method": "r²SCAN+rVV10", "program": "dft", "energy_above_hull_meV_per_atom": 0, "magnetic_order": "none"}, "notes_on_the_results": {"notes": ["The longitudinal e is largest in size along (x, y, z) = (0.58, 0.58, 0.58), at −0.12 C/m². Of that, +0.27 comes from the electrons with the atoms held, and −0.39 from the atoms' shifts.", "A plate's most nearly longitudinal thickness vibration has a coupling k² of up to 0.2%, with the plate's normal along (x, y, z) = (0.48, 0.58, 0.66). Along it, the static permittivity with the cell held is 12.3, and the stiffness against stretching is 57 GPa. A shear thickness vibration's k² is up to 0.9%, with the normal along (x, y, z) = (0.00, 0.66, 0.75). Its motion is along (x, y, z) = (1.00, 0.00, 0.00), with an e of 0.13 C/m² in size and a stiffness at zero field of 17.0 GPa. The static permittivity along that normal is 12.2.", "In a film that its substrate holds in the plane, the transverse coefficient e₃₁,f, which is the charge on its faces for a stretch in the plane, is up to 0.17 C/m² in size, with the film's normal along (x, y, z) = (0.45, 0.51, 0.73). With that normal, e₃₁,f is +0.17 C/m² for a stretch along (x, y, z) = (0.85, −0.49, −0.19), against +0.06 for one across that. Of the +0.17, −0.25 comes from the electrons with the atoms held, and +0.42 from the atoms' shifts. The harvesting figure e₃₁,f²/ε is up to 0.3 GPa, with the normal along (x, y, z) = (0.42, 0.45, 0.79), where the film's relative permittivity is 11.7.", "In size, the largest longitudinal d is 3.6 pC/N, along (x, y, z) = (0.58, 0.58, 0.58). The largest voltage coefficient g of a plate with electrodes on its faces, which is d over the free crystal's permittivity, both along its normal, is 32.1 mV m/N, along (x, y, z) = (0.56, 0.56, 0.61). The largest shear coefficient of any cut is 8.4 pC/N in size, with the field along b, and the shear in the plane normal to the field. The crystal isn't polar, so an equal pressure on all sides gives no polarisation."]}, "run_times": {"this_property": ["r²SCAN+rVV10 finite-difference Γ-point phonons with their ground state (8 atoms, 192 k-points): 98 s on 16 vCPUs (AMD EPYC).", "r²SCAN DFPT permittivity and Born charges with their ground state (8 atoms, 192 k-points, 8×8×8 k-mesh for the density and further k-points of its own for the field's response): 73 s on 16 vCPUs (AMD EPYC).", "r²SCAN+rVV10 single point with Berry-phase polarisation (8 atoms, 7×7×7 k-mesh): 1.8 min on 4 vCPUs (AMD EPYC).", "r²SCAN+rVV10 single point with Berry-phase polarisation, 6 runs (8 atoms, 7×7×7 k-mesh): 42 to 62 s each on 16 vCPUs (AMD EPYC), summing to 5.5 min.", "Together these used 2.3 vCPU-hours."]}}